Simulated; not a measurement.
{"formula": "BaMoSbO6", "space_group": "P312", "property": "band gap", "method": {"name": "HSE06, without phonons or spin–orbit coupling", "program": "dft", "known_error": "In our one test on a magnet of a 4d or 5d metal HSE06's gap was about 2 eV wider than the measured one, and in 44 magnetic insulators of 3d metals it missed by 0.7 eV on average."}, "notes": ["Those differ slightly, which adds to the error of any difference between the runs, and can by itself fail a check.", "Whether the gap is direct is judged in the zone of the magnetic cell, which is twice as large as the crystal's primitive cell and folds its bands.", "Spin–orbit coupling, which is left out, may change this gap.", "An atomic sphere holds only a third to three quarters of a 4d or 5d ion's spin.", "The remaining notes are on the crystal's structure and ground state.", "The gap in r²SCAN+U may be too narrow, but a U on Mo or W can also open a gap in a crystal that is really a metal.", "r²SCAN+U can choose the wrong magnetic order, or give one to a crystal that really has none.", "A U can give moments to a compound with one d electron that really has none, as it does the metal SrVO₃, and VO₂, whose ions really pair."], "caution": "Some of these results are doubtful; see the notes after them.", "structure": {"cell": {"a": 5.363, "c": 5.655}, "sites": [["Ba", "1a", 0, 0, 0], ["Mo", "1d", "1/3", "2/3", 0.5], ["Sb", "1f", "2/3", "1/3", 0.5], ["O", "6l", 0.0018, 0.4016, 0.6978]], "relaxed_in": "r²SCAN+U (U = 2.7 eV on Mo)", "starting_structure": "a calculated one from the Alexandria database"}, "values": {"band_gap_eV": 2.1, "gap_type": "indirect", "least_direct_gap_eV": 2.2, "band_gap_with_spin_orbit_eV": null, "sizes_of_the_largest_moments_within_atomic_spheres_μB": {"Mo": 0.54}}, "ground_state": {"method": "r²SCAN+U", "program": "dft", "energy_above_hull_meV_per_atom": 70, "band_gap_eV": 1.78, "band_gap_with_spin_orbit_eV": 1.77, "magnetic_order": "antiferromagnetic"}, "notes_on_the_results": {"notes": ["HSE06 can hold up moments and open a false gap in a compound of a 4d or 5d metal that is really a metal, as many ruthenates and molybdates are.", "HSE06 with spin–orbit coupling isn't set up here for magnets. The change that the coupling makes in r²SCAN+U would leave a gap of 2.08 eV, but what it does to this partly filled shell there needn't hold in HSE06."]}, "run_times": {"this_property": ["HSE06 single point with band energies (18 atoms, 30 k-points, bands at 4 k-points, spin-polarised): 75 s on 16 vCPUs (AMD EPYC).", "PBEsol+U single point, 2 runs (18 atoms, 12 k-points, spin-polarised): 11 s each on 4 vCPUs (AMD EPYC).", "PBEsol+U search for the lowest filling of the orbitals (18 atoms, 12 k-points, spin-polarised, light settings): 45 s on 4 vCPUs (AMD EPYC).", "HSE06 single point with band energies (18 atoms, 30 k-points, bands at 4 k-points, spin-polarised): 5.1 min on 16 vCPUs (AMD EPYC).", "Together these used 1.8 vCPU-hours."]}}